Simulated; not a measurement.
{"formula": "Rb2SbB3O8", "space_group": "P2_1/c", "property": "point defect", "of": {"defect": "O vacancy", "site": ["O", "4e", 0.0479, 0.6526, 0.7068]}, "method": {"name": "r²SCAN supercell at one k-point, searched from several starting structures in PBEsol, corrected for its size, and set against HSE06's band edges", "program": "VASP 6.6.1, with our DFT code for the band edges and the permittivity, and pydefect 0.10.1 for the correction", "known_error": "Seven anion vacancies' levels were 0.6 eV from measured ones on average; formation energies were 0.5 eV off for Schottky and Frenkel pairs, nearly all in halides, and a like calculation of neutral oxygen vacancies was 0.8 eV off."}, "notes": ["The remaining notes are on the crystal's structure and ground state.", "The gap in r²SCAN is typically 20 to 30% too narrow, by our tests."], "caution": "Some of these results are doubtful; see the notes after them.", "values": {"host_band_gap_eV": 5.67, "stable_charges": [2, 1, 0], "further_charges_may_be_stable": true, "transition_levels": [{"charges": "+2/+1", "above_valence_band_eV": 2.18, "below_conduction_band_eV": 3.49}, {"charges": "+1/0", "above_valence_band_eV": 2.4, "below_conduction_band_eV": 3.27}], "formation_energy_with_fermi_level_at_valence_band_top_eV": {"+2": -3.49, "+1": -1.3, "0": 1.1}, "formation_energy_with_fermi_level_in_mid_gap_eV": 1.1, "growth_for_these_energies": {"favours_the_defect": "most", "chemical_potentials_from_elements_at_0_K_eV": {"O": -2.21}, "in_equilibrium_with": ["solid Rb₂B₄O₇ from the Materials Project", "solid RbSb₃O₅ (structure by analogy)", "solid RbSbO₂ from the Materials Project"]}, "opposite_growth": {"chemical_potentials_from_elements_at_0_K_eV": {"O": -1.1}, "in_equilibrium_with": ["O₂ gas at 1000 K and 1 bar"], "adds_to_formation_energy_eV": 1.11}, "unpaired_electrons": {"+2": 0, "+1": 1, "0": 0}, "capture_of_a_carrier": {"charge_before": 1, "captures": "electron", "zero_phonon_line_eV": 3.27, "relaxation_energy_eV": 1.57, "mean_phonon_energy_meV": 79, "huang_rhys_factor": null, "classical_barrier_to_nonradiative_capture_eV": 0.46, "emission_peak_if_radiative_eV": 1.7, "emission_width_at_300_K_eV": 0.87}}, "structure": {"cell": {"a": 5.97, "b": 11.368, "c": 11.376, "beta": 103.67}, "sites": [["Rb", "4e", 0.2103, 0.0995, 0.416], ["Rb", "4e", 0.2504, 0.0977, 0.0175], ["Sb", "4e", 0.3695, 0.6902, 0.7193], ["B", "4e", 0.0989, 0.1666, 0.7073], ["B", "4e", 0.2423, 0.7405, 0.4468], ["B", "4e", 0.3332, 0.5237, 0.2046], ["O", "4e", 0.0155, 0.736, 0.9015], ["O", "4e", 0.0479, 0.6526, 0.7068], ["O", "4e", 0.1507, 0.0499, 0.6631], ["O", "4e", 0.2907, 0.641, 0.1806], ["O", "4e", 0.3094, 0.2276, 0.7701], ["O", "4e", 0.3078, 0.6614, 0.5416], ["O", "4e", 0.4159, 0.7153, 0.8979], ["O", "4e", 0.4506, 0.5175, 0.7403]], "relaxed_in": "r²SCAN", "starting_structure": "a measured one from the Crystallography Open Database"}, "ground_state": {"method": "r²SCAN", "program": "our DFT code", "energy_above_hull_meV_per_atom": 0, "magnetic_order": "none"}, "notes_on_the_results": {"notes": ["Charges from +2 to −2 were calculated, in a supercell of 112 atoms whose images lie 11.5 Å apart. There, at one mean-value k-point, away from Γ, VASP relaxed eleven defect structures with PBEsol, and then, with r²SCAN, the best at each charge that the defect held. A relaxation stops, often at its first step in the second functional, once it is predicted to gain under 4 meV more in the first or 8 meV in the second, and that gain is counted. One that runs out of steps may have up to 50 meV left. The size correction (after Kumagai and Oba) uses a static permittivity of 6.2 to 7.1 by axis. Of three sites it is on the one that is lowest at a charge of +2, by 0.52 and 1.86 eV in PBEsol. Its other charges were started only there, and on another site its levels may differ. Of the eight sites that O has, only three were calculated.", "Aligned by the mean electrostatic potential, HSE06's valence-band top lies 0.85 eV below r²SCAN's, and its conduction-band bottom 0.36 eV above r²SCAN's, whose gap is 4.46 eV with the supercell's settings. These values leave out spin–orbit coupling, which hardly changes the ground state's gap. Unless it is said below, a deep level stays put while those edges move, so its depth changes by that edge's shift.", "At a charge of +2, its nearest B (at first 1.47 Å away) moves about 0.5 Å outwards. At a charge of +1, with one unpaired electron and 68% of the atoms' spin on one Sb and two O, its nearest B (at first 1.47 Å away) moves about 0.45 Å outwards. At a charge of 0, its nearest B (at first 1.47 Å away) moves about 0.5 Å outwards. At a charge of −2, its nearest B (at first 1.47 Å away) moves about 0.25 Å outwards.", "At a charge of +1 the defect can capture an electron from the conduction-band bottom, which frees 3.27 eV. The atoms then move, by 4.7 amu^½ Å in mass-weighted distance, and give 1.57 eV to phonons, so the emission peaks at 1.70 eV. Of that relaxation, 0.36 eV is the correction for the cell's size, mostly for the ions' polarisation beyond it. The motion and its forces are only those within the cell. By the forces that set off that motion, the phonons' mean energy is 79 meV, and so the Huang–Rhys factor is 20. That makes the band 0.83 eV wide at half its height in the cold, and 0.87 eV at 300 K. The two states' parabolas cross 0.46 eV up, which is the classical barrier to capture without light. Any error in HSE06's gap passes into these energies. Stiff modes rule the phonons' mean energy, and far softer ones the atoms' motion, so that Huang–Rhys factor can't be trusted. The electron is taken from its band's edge, though by this method it first traps itself in this crystal, by 1.15 eV, which would lower the zero-phonon line by as much. In our tests in GaN, this method's emission peaks were 0.15 to 0.9 eV too low.", "At a charge of −2, but for the move of the conduction-band bottom to HSE06's, electrons are bound hardly more deeply than in the perfect crystal, if at all, and may lie on the host. So that charge isn't counted. Whether a charge more negative than 0 is stable isn't known, since that turns on an energy that this method can't give.", "These numbers aren't settled, and are only for information. With the Fermi level at the valence-band top, the formation energy came out at 5.95 eV at a charge of −1 and 9.98 eV at −2. Counted from the valence-band top, the runs put the level (0/−2) at 4.44 eV.", "O₂ is taken as no richer than at 1000 K and 1 bar, and all else is at 0 K. With the Fermi level less than 1.74 eV above the valence-band top its energy is below zero, so it would form until it had pushed the Fermi level back.", "The charge +1 is stable by only 0.11 eV, which is within this method's error, so it may not be stable at all. HSE06 often makes so wide a gap too narrow, by a few tenths of an eV or, in the widest, by over 2 eV, so levels may lie further from one edge or both than is given, and one just inside the true gap may be missed. The edges' error also passes into the formation energies of charged states, and of those with a shallow or localised carrier."]}, "run_times": {"this_property": ["Our DFT code, r²SCAN single point (56 atoms, 16 k-points): 12 s on 16 vCPUs (Intel Xeon).", "Our DFT code, HSE06 single point with band energies (56 atoms, 8 k-points, bands at 1 k-point): 4.4 min on 32 vCPUs (Intel Xeon).", "Our DFT code, r²SCAN single point with band energies (56 atoms, 36 k-points, bands at 4 k-points): 16 s on 16 vCPUs (Intel Xeon).", "Our DFT code, r²SCAN DFPT Γ-point phonons, permittivity and Born charges with their ground state (56 atoms, 16 k-points, further k-points of its own for the field's response): 2.1 min on 16 vCPUs (AMD EPYC).", "pydefect, finite-size charge corrections, 15 runs: 1 to 3 s each on 4 vCPUs, summing to 31 s.", "Its runs, timed or not, include those on the perfect crystal, and any on an element, but not those behind its hull of competing phases."]}}